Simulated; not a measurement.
{"property": "adsorption energy", "adsorbate": "Sn(NMe2)4", "adsorbate_name": "tetrakis(dimethylamido)tin", "adsorbate_formula": "C8H24N4Sn", "surface": "bare Cu(111)", "series": ["Adsorption of compounds of Sn on bare Cu(111), changing the ligands", "Adsorption of the compounds M(NMe2)4 on bare Cu(111), changing the central atom M", "Adsorption of Sn(NMe2)4 on the close-packed faces of bare metals, changing the metal", "Adsorption of Sn(NMe2)4 on the metals, nitrides and oxides that meet in selective deposition, changing the surface"], "definition": "The energy of the slab with one adsorbate, less those of the relaxed clean slab and the free adsorbate, so that a negative one means binding. It has no zero-point, thermal or spin–orbit term.", "method": "Plane-wave PAW DFT, with a dipole correction and Gaussian smearing of 0.2 eV, extrapolated to none. r²SCAN+rVV10 relaxed the slabs at a cutoff of 570 eV with a shifted 2×2 mesh, and their energies are single points with a shifted 3×3 mesh. rev-vdW-DF2 and vdW-DF2 each relaxed the lowest structure and its references again, with no search of its own (so a looser form may be lower in it) and with the slab scaled to its own lattice, at 510 eV (570 for vdW-DF2). The free adsorbate is in a box, at Γ with 0.01 eV of smearing, relaxed from a conformer that the learned potential OrbMol chose. The DFT code's cutoffs are the middle of a smooth edge, and its single points have its search for lower electronic states. The slab's runs have no spin.", "slab": "The slab was cut from the bulk crystal, with 4 atomic layers. The lowest 2 are held at the bulk's places. Its pattern was then repeated in a wider cell. Its cell has 108 Cu, and one adsorbate on one side, which is 0.67 per nm².", "search": "The learned potential PET-MAD with D3 and another learned potential proposed poses from 240 starts and 48 further moves. DFT took a few steps in 13 trials, and went on to relax 6. The search was for the whole molecule, and didn't look for its reactions, whose products may lie much lower. Starts were put in contact, so a barrier may lie between the gas and a structure here.", "known_errors": "Against 16 measured energies of NH₃ and small organic molecules on Cu, Ag, Au and Pt, r²SCAN+rVV10 failed our check. It missed them by 0.22 eV on average (31% of their mean), always binding too strongly, and changes between like cases by 0.22 eV (42%). The other methods' errors in the energies were 11% in rev-vdW-DF2, 34% in vdW-DF2 and 55% in RPBE (4 cases). None of those adsorbates had Sn. Against the RPA on its own structures, on Cu, Ru, Mo and TiN, r²SCAN+rVV10 bound molecules more strongly by 0.42 eV on average (44%, in 38 cases), and atoms and radicals by 0.45 eV (12%, in 17). rev-vdW-DF2 did so by 21% and 13%. In 70 random cases, two searches that were at least as thorough as this one differed by over 0.05 eV in five (by up to 1.2 eV, or about 50%), and in a sixth only one of them found a minimum with the molecule whole. So a lower structure is missed in a few per cent or more. In 25 cases, 1.3 to 2 times the area moved the energy by 0.02 eV on average (1%), and 0.19 at most. On ten metallic faces two more held layers moved CO's and O's energies by 0.06 eV on average (2%), and by 0.13 at most.", "doubts": ["Some of these results are doubtful; see the notes after them."], "adsorption_energy_eV": {"r²SCAN+rVV10": -2.51, "rev-vdW-DF2": -1.99, "vdW-DF2": -1.33}, "agreement": "The 3 functionals agree on the sign. They span 1.18 eV, or 47% of r²SCAN+rVV10's value.", "lower_product_from_another_start": {"about": "So in r²SCAN+rVV10 the whole adsorbate is at best metastable. The barrier to this wasn't calculated and may be high, and other products may lie lower.", "binding": "It is split into C6H18N3Sn (bonded to the surface's Cu) and C2H6N (bonded to the surface's Cu). Within the adsorbate 1 Sn–N bond opened.", "energy_from_the_same_zero_eV": {"r²SCAN+rVV10": -3.11, "rev-vdW-DF2": -2.55, "vdW-DF2": -1.69}}, "in_r²SCAN+rVV10": {"geometry": {"about": "A bond here is a distance within 0.4 Å of the sum of two covalent radii, or 0.3 Å with H.", "binding": "2 of its N are each bonded to 1 Cu of the surface; its Sn is bonded to 2 Cu of the surface.", "bonds_to_the_surface": {"adsorbate N (which had bonds to 2 C and 1 Sn) to surface Cu": {"ang": [2.01, 2.01], "bond_index_ICOBI": [0.28, 0.28]}, "adsorbate Sn (which had bonds to 4 N) to surface Cu": {"ang": [2.7, 2.71], "bond_index_ICOBI": [0.24, 0.24]}}, "height_of_its_lowest_N_over_the_outermost_Cu_ang": 2.19, "its_most_changed_bonds_free_and_adsorbed_ang": {"Sn–N": [[2.033, 2.401], [2.033, 2.395], [2.033, 2.064], [2.033, 2.064]], "C–N": [[1.451, 1.44], [1.451, 1.44], [1.451, 1.461], [1.451, 1.461]]}, "largest_move_in_the_slab_but_for_H_ang": {"Cu": 0.2}, "shortest_distance_to_its_periodic_images_ang": 4.94}, "parts_of_the_energy_eV": {"straining_the_slab": 0.2, "straining_the_adsorbate": 2.62, "between_its_periodic_images_without_the_slab": -0.01, "joining_the_two_in_those_shapes": -5.32}, "rVV10's_term_within_the_whole_eV": -1.17, "bader_charges_e": {"net_on_the_adsorbate's_atoms": -0.39, "at_its_closest_bonds_before_and_after": {"adsorbate N (which had bonds to 2 C and 1 Sn)": [-1.23, -1.13], "adsorbate Sn (which had bonds to 4 N)": [2.14, 1.64], "surface Cu": [-0.03, 0.21]}}, "dipole_of_the_free_adsorbate_debye": 0.0, "work_function_clean_and_covered_eV": [4.94, 4.24], "d_band_centre_of_the_clean_site_from_the_fermi_level_eV": {"Cu": -2.6}, "other_relaxed_structures": [{"binding": "Its Sn is bonded to 1 Cu of the surface; 2 of its N are each bonded to 1 Cu of the surface.", "closest_bonds": ["adsorbate Sn (which had bonds to 4 N) to surface Cu, 2.52 Å", "adsorbate N (which had bonds to 2 C and 1 Sn) to surface Cu, 2.01 Å"], "energy_from_the_same_zero_eV": -2.45}, {"binding": "3 of its N are each bonded to 1 Cu of the surface.", "closest_bonds": ["adsorbate N (which had bonds to 2 C and 1 Sn) to surface Cu, 2.21 Å", "adsorbate N (which had bonds to 2 C and 1 Sn) to surface Cu, 2.22 Å"], "energy_from_the_same_zero_eV": -1.83}], "structure": {"about": "In Å, from the slab's nearest atom, with z along the outward normal.", "cell_ang": [[13.081, 0.0, 0.0], [-6.541, 11.329, 0.0], [0.0, 0.0, 30.0]], "adsorbate": ["Sn 1.13 -1.93 2.21", "C 2.10 -0.61 4.80", "N 2.52 -1.23 3.56", "C 3.85 -0.80 3.19", "H 2.32 0.47 4.82", "H 2.62 -1.06 5.66", "H 1.03 -0.74 4.96", "H 4.15 -1.21 2.22", "H 4.59 -1.14 3.94", "H 3.94 0.30 3.11", "C 3.61 -4.10 2.63", "N 2.29 -4.02 2.00", "C 1.49 -5.12 2.52", "H 4.27 -3.32 2.25", "H 4.09 -5.07 2.42", "H 3.54 -3.98 3.72", "H 1.53 -5.16 3.62", "H 0.44 -5.03 2.22", "H 1.86 -6.10 2.16", "C -1.35 0.23 2.63", "N -0.03 0.16 2.00", "C 0.77 1.26 2.52", "H -2.01 -0.55 2.25", "H -1.28 0.12 3.72", "H -1.83 1.20 2.41", "H 1.82 1.17 2.22", "H 0.73 1.30 3.62", "H 0.40 2.24 2.15", "C 0.17 -3.25 4.80", "N -0.26 -2.63 3.56", "C -1.58 -3.06 3.19", "H 1.24 -3.11 4.96", "H -0.05 -4.32 4.83", "H -0.36 -2.79 5.66", "H -1.88 -2.65 2.22", "H -2.33 -2.73 3.93", "H -1.67 -4.16 3.12"], "nearest_atoms_of_the_slab": ["Cu 0.00 0.00 0.00", "Cu 2.26 -3.88 0.00", "Cu 0.04 2.51 -0.22", "Cu 2.22 -6.39 -0.22", "Cu 2.25 1.22 -0.22", "Cu 0.01 -5.10 -0.22", "Cu 4.43 -2.55 -0.22", "Cu -2.17 -1.32 -0.22", "Cu -2.18 1.22 -0.21", "Cu 4.43 -5.11 -0.21", "Cu 4.40 -0.05 -0.19", "Cu -2.15 -3.83 -0.19", "Cu 2.22 -1.31 -0.19", "Cu 0.04 -2.57 -0.19", "Cu 2.23 3.74 -0.21", "Cu 0.03 -7.62 -0.21", "Cu 6.59 -3.83 -0.20", "Cu -4.34 -0.05 -0.20", "Cu 6.59 -1.31 -0.19", "Cu -4.33 -2.57 -0.19", "Cu 0.05 4.99 -0.19", "Cu -2.14 3.72 -0.20", "Cu 2.21 -8.87 -0.19", "Cu 4.41 2.47 -0.19", "Cu -2.15 -6.35 -0.19"]}}, "as_the_other_functionals_relaxed_it": {"rev-vdW-DF2": {"lattice_longer_by_percent": 1.3, "bond_from_its_N_to_Cu_ang": 2.03}, "vdW-DF2": {"lattice_longer_by_percent": 5.4, "bond_from_its_N_to_Cu_ang": 2.09}}, "orbital_levels_from_the_vacuum_eV": {"about": "An empty level within 1.2 eV of the vacuum is left out.", "r²SCAN+rVV10": {"free_adsorbate": {"highest_filled": -4.72}}}, "notes_on_the_results": {"doubts": ["It counts as whole, but has 1 Sn–N bond stretched by over 18%, and so has gone part of the way to a reaction."]}, "runs_below": "They are those on the slab with its adsorbate, and any that ran out of memory. The references' had like inputs, and are left out with their warnings. The first steps were stopped after six on purpose, which the DFT code can call a failure.", "run_times": ["run in the DFT code that needed more memory, 3 runs: 44 to 178 s each on 8 vCPUs (AMD EPYC).", "relaxations with a learned potential, and not DFT (145 atoms): 54 s on one shared H100.", "search for poses with the learned potential PET-MAD-S 1.6.0 and D3 (145 atoms): 2,054 s on 16 vCPUs (AMD EPYC).", "r²SCAN+rVV10 first steps from several poses in the DFT code, 4 runs (145 atoms): 1,379 to 2,739 s each on 8 vCPUs (AMD EPYC).", "r²SCAN+rVV10 relaxation, 6 runs (145 atoms): 228 to 1,890 s each on 8 vCPUs (AMD EPYC).", "r²SCAN+rVV10 single point, 4 runs (145 atoms): 568 to 1,214 s each on 16 vCPUs (AMD EPYC, Intel Xeon).", "rev-vdW-DF2 relaxation, 2 runs (145 atoms): 601 to 686 s each on 8 vCPUs (AMD EPYC).", "rev-vdW-DF2 single point, 2 runs (145 atoms): 93 to 113 s each on 32 vCPUs (AMD EPYC).", "vdW-DF2 relaxation, 2 runs (145 atoms): 596 to 738 s each on 16 vCPUs (AMD EPYC).", "vdW-DF2 single point, 2 runs (145 atoms): 109 to 149 s each on 32 vCPUs (AMD EPYC)."]}